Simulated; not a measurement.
{"formula": "DyCuGe", "space_group": "P6_3mc", "property": "relaxed structure and ground state", "method": {"name": "r²SCAN", "program": "our DFT code", "in_general": "The crystal is relaxed with density functional theory in our DFT code, a plane-wave PAW code, using r²SCAN, a meta-GGA functional, with spin. DFT starts from a learned potential's guess (PET-MAD or PET-OMat) where that lies near the starting structure, and from the starting structure too where the guess goes far. A few collinear magnetic orders are tried wherever a moment survives, and the relaxation keeps the starting symmetry unless such an order lowers it. All this is at 0 K, for perfectly ordered crystals, without zero-point energy, spin–orbit coupling, a Hubbard U or long-range dispersion forces.", "caveats": ["Holding 4f in the core leaves false steps in formation energy. Beyond La's own error against measurement, our sesquioxides in plain r²SCAN are bound too weakly by 0.4 eV for each Pr, 0.25 for Nd and 0.1 for Sm, and too strongly by up to 0.1 for Tb to Er and 0.2 for Tm.", "The steps are smaller in alloys. The energy above competing phases mostly cancels these steps. A frozen 4f shell overstates the lanthanides' contraction. In our r²SCAN tests against measured cells, insulators' volumes were typically 2% too large with Pr or Nd and 1 to 2% too small with Dy to Tm, against 0.5% too large with Y, La or Lu.", "Our PAW files hold the 4f electrons of Dy in the core, as those of a trivalent ion, so its 4f moments and levels are left out unless a method treats that shell by name."]}, "notes": ["Dy is calculated as trivalent, with its 4f electrons held in the core, so their moment and levels are left out. Its PAW file is pslibrary's, regenerated by Quantum ESPRESSO 7.5's atomic code with an added f projector that was set by agreement with VASP.", "Holding 4f in the core leaves false steps in formation energy. Beyond La's own error against measurement, our sesquioxides in plain r²SCAN are bound too weakly by 0.4 eV for each Pr, 0.25 for Nd and 0.1 for Sm, and too strongly by up to 0.1 for Tb to Er and 0.2 for Tm. Gd's and Lu's, with 4f in the valence, are 0.15 and 0.2 too weak on that scale. The steps are smaller in alloys. The energy above competing phases mostly cancels these steps. A frozen 4f shell overstates the lanthanides' contraction. In our r²SCAN tests against measured cells, insulators' volumes were typically 2% too large with Pr or Nd and 1 to 2% too small with Dy to Tm, against 0.5% too large with Y, La or Lu."], "values": {"volume_Å3_per_atom": 18.71, "density_g_per_cm3": 8.84, "band_gap_eV": 0.0, "magnetic_order_without_4f_moments": "none"}, "structure": {"cell": {"a": 4.212, "c": 7.305}, "sites": [["Dy", "2a", 0, 0, 0], ["Cu", "2b", "1/3", "2/3", 0.2231], ["Ge", "2b", "1/3", "2/3", 0.7708]], "relaxed_in": "r²SCAN", "starting_structure": "a calculated one from the Materials Project", "before_relaxation": {"space_group": "P6_3mc", "cell": {"a": 4.232, "c": 7.203}, "sites": [["Dy", "2a", 0, 0, 0], ["Cu", "2b", "1/3", "2/3", 0.2139], ["Ge", "2b", "1/3", "2/3", 0.7758]]}}, "notes_on_the_results": {"notes": ["Relaxed DyCuGe: space group P6_3mc, 6 atoms in the primitive cell, 18.71 Å³ per atom, 8.84 g/cm³", "Neighbours: Dy has 6 Cu (3 at 2.93 and 3 at 3.16 Å), 6 Ge (3 at 2.95 and 3 at 3.14 Å) and 2 Dy at 3.65 Å. Cu has 3 Ge at 2.46 Å and 6 Dy (3 at 2.93 and 3 at 3.16 Å). Ge has 3 Cu at 2.46 Å and 6 Dy (3 at 2.95 and 3 at 3.14 Å).", "Formation energy: −0.775 eV per atom, from hcp Dy (space group P6_3/mmc; taken without spin, though weak 5d moments would lower it by about 20 meV per atom), fcc Cu (space group Fm-3m) and Ge (space group Fd-3m).", "Magnetism: no moments. No lower state came from starting with parallel spins. Dy's 4f moment is left out, since its 4f electrons are held in the core.", "Band gap (r²SCAN): none, so it is a metal. Its electrons could fill whole bands, but these overlap the next by at least 1.07 eV. The density of states at the Fermi level, averaged over about 0.1 eV, is 0.15 per eV per atom."]}, "run_times": {"this_calculation": ["The learned potential PET-OMat, first guess at the structure, which DFT may not use (6 atoms): 9 s on 4 vCPUs (Intel Xeon).", "Our DFT code, r²SCAN single point, 5 runs (6 atoms): from 12 s (405 k-points, spin-polarised, light settings) to 20 s (1,008 k-points) on 4 vCPUs, summing to 79 s.", "Our DFT code, r²SCAN relaxation (6 atoms, 405 k-points, 7 steps): 21 s on 4 vCPUs (AMD EPYC).", "Our DFT code, r²SCAN single point with band energies (6 atoms, 600 k-points, bands at 168 k-points): 33 s on 4 vCPUs (Intel Xeon).", "Together these used 9.5 vCPU-minutes."]}}